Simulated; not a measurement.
{"series": "Ions by the loss of H from fluorovinyl radicals, in the gas", "what_changes": "the number and places of the fluorines", "about": "These values are gathered from the members' own records, and the series may have further members that aren't given here. A pair of members is compared in the methods that have both. The methods disagree on it if two put it in opposite orders, each by more than any stated margin, and it's otherwise too close to tell if one is within that margin. Signs are counted likewise. A percentage is null where the mean size is within the margin. Agreement between methods doesn't show that they're right.", "quantities": [{"quantity": "the threshold at 0 K of dissociative attachment, with the electron on what is lost, in eV", "methods_and_checks": ["A threshold is the least energy that an electron has to bring for the parts at rest, with no barrier or resonance calculated, and a negative one means that the step gives out energy. Single points in PySCF, in a triple-zeta basis with diffuse functions (quadruple zeta for CCSD(T)), on ωB97X-D3(BJ) structures, with a shared spin–orbit shift and, unless the value is vertical, zero-point energy. A member may never have been made. Each ion has the lowest form that any start reached. Other isomers weren't searched for, and may lie lower. Thresholds of attachment aren't checked against measurements."], "members": [{"member": "e⁻ + C2H3 → C2H2 + H⁻", "ωB97M-V": 0.77, "PBE0-D3(BJ)": 1.13, "r²SCAN-D4": 1.13, "B2GP-PLYP-D3(BJ)": 0.94, "CCSD(T)": 0.77}, {"member": "e⁻ + C2H3 → CH2C + H⁻", "ωB97M-V": 2.48, "PBE0-D3(BJ)": 2.95, "r²SCAN-D4": 2.97, "B2GP-PLYP-D3(BJ)": 2.87, "CCSD(T)": 2.62}, {"member": "e⁻ + CH2=CF → C2HF + H⁻", "ωB97M-V": 1.39, "PBE0-D3(BJ)": 1.74, "r²SCAN-D4": 1.79, "B2GP-PLYP-D3(BJ)": 1.6, "CCSD(T)": 1.43}, {"member": "e⁻ + CHF=CH → C2HF + H⁻", "ωB97M-V": 1.28, "PBE0-D3(BJ)": 1.59, "r²SCAN-D4": 1.64, "B2GP-PLYP-D3(BJ)": 1.47, "CCSD(T)": 1.31}, {"member": "e⁻ + CHF=CH → CHFC + H⁻", "ωB97M-V": 3.18, "PBE0-D3(BJ)": 3.65, "r²SCAN-D4": 3.71, "B2GP-PLYP-D3(BJ)": 3.57, "CCSD(T)": 3.28}, {"member": "e⁻ + CHF=CF → C2F2 + H⁻", "ωB97M-V": 1.91, "PBE0-D3(BJ)": 2.21, "r²SCAN-D4": 2.32, "B2GP-PLYP-D3(BJ)": 2.12, "CCSD(T)": 1.97}, {"member": "e⁻ + CF2=CH → CF2C + H⁻", "ωB97M-V": 3.51, "PBE0-D3(BJ)": 3.99, "r²SCAN-D4": 4.03, "B2GP-PLYP-D3(BJ)": 3.89, "CCSD(T)": 3.56}], "agreement": {"margin": 0.05, "all methods": {"on_each_member's_sign": {"agree": 7, "disagree": 0}, "on_each_pair's_order": {"agree": 21, "disagree": 0}}, "PBE0-D3(BJ) against ωB97M-V": {"on_each_member's_sign": {"agree": 7, "disagree": 0}, "on_each_pair's_order": {"agree": 21, "disagree": 0}, "mean_difference": 0.391, "mean_absolute_difference_as_percent_of_the_mean_size": 18.9, "mean_absolute_difference_in_changes_between_members_as_percent_of_their_mean_size": 7.5}, "r²SCAN-D4 against ωB97M-V": {"on_each_member's_sign": {"agree": 7, "disagree": 0}, "on_each_pair's_order": {"agree": 21, "disagree": 0}, "mean_difference": 0.439, "mean_absolute_difference_as_percent_of_the_mean_size": 21.1, "mean_absolute_difference_in_changes_between_members_as_percent_of_their_mean_size": 7.0}, "B2GP-PLYP-D3(BJ) against ωB97M-V": {"on_each_member's_sign": {"agree": 7, "disagree": 0}, "on_each_pair's_order": {"agree": 21, "disagree": 0}, "mean_difference": 0.277, "mean_absolute_difference_as_percent_of_the_mean_size": 13.4, "mean_absolute_difference_in_changes_between_members_as_percent_of_their_mean_size": 9.4}, "CCSD(T) against ωB97M-V": {"on_each_member's_sign": {"agree": 7, "disagree": 0}, "on_each_pair's_order": {"agree": 21, "disagree": 0}, "mean_difference": 0.06, "mean_absolute_difference_as_percent_of_the_mean_size": 2.9, "mean_absolute_difference_in_changes_between_members_as_percent_of_their_mean_size": 4.4}}}, {"quantity": "the threshold at 0 K of dissociative ionisation, in eV", "methods_and_checks": ["A threshold is the least energy that an electron has to bring for the parts at rest, with no barrier or resonance calculated, and a negative one means that the step gives out energy. Single points in PySCF, in a triple-zeta basis with diffuse functions (quadruple zeta for CCSD(T)), on ωB97X-D3(BJ) structures, with a shared spin–orbit shift and, unless the value is vertical, zero-point energy. A member may never have been made. Each ion has the lowest form that any start reached. Other isomers weren't searched for, and may lie lower. The check that follows covers only the members that are marked as within it. On 16 measured thresholds of dissociative ionisation (of halomethanes, three hydrides and three carbonyls), ωB97M-V is off by a mean of 0.25 eV (2.1%), which passes the limit of 3% that was set beforehand, as do its trends."], "members": [{"member": "e⁻ + C2H3 → C2H2⁺ + H + 2 e⁻", "ωB97M-V": 12.69, "PBE0-D3(BJ)": 12.87, "r²SCAN-D4": 12.91, "B2GP-PLYP-D3(BJ)": 12.7, "CCSD(T)": 12.84}, {"member": "e⁻ + C2H3 → CH2C⁺ + H + 2 e⁻", "ωB97M-V": 14.46, "PBE0-D3(BJ)": 14.71, "r²SCAN-D4": 14.76, "B2GP-PLYP-D3(BJ)": 14.62, "CCSD(T)": 14.66}, {"member": "e⁻ + CH2=CF → C2HF⁺ + H + 2 e⁻", "ωB97M-V": 13.14, "PBE0-D3(BJ)": 13.27, "r²SCAN-D4": 13.31, "B2GP-PLYP-D3(BJ)": 13.2, "CCSD(T)": 13.34}, {"member": "e⁻ + CHF=CH → C2HF⁺ + H + 2 e⁻", "ωB97M-V": 13.03, "PBE0-D3(BJ)": 13.12, "r²SCAN-D4": 13.16, "B2GP-PLYP-D3(BJ)": 13.08, "CCSD(T)": 13.22}, {"member": "e⁻ + CHF=CH → CHFC⁺ + H + 2 e⁻", "ωB97M-V": 14.89, "PBE0-D3(BJ)": 15.1, "r²SCAN-D4": 15.14, "B2GP-PLYP-D3(BJ)": 15.07, "CCSD(T)": 15.08}, {"member": "e⁻ + CHF=CF → C2F2⁺ + H + 2 e⁻", "ωB97M-V": 13.54, "PBE0-D3(BJ)": 13.6, "r²SCAN-D4": 13.66, "B2GP-PLYP-D3(BJ)": 13.63, "CCSD(T)": 13.82}, {"member": "e⁻ + CF2=CH → CF2C⁺ + H + 2 e⁻", "ωB97M-V": 14.98, "PBE0-D3(BJ)": 15.22, "r²SCAN-D4": 15.3, "B2GP-PLYP-D3(BJ)": 15.14, "CCSD(T)": 15.12}], "agreement": {"margin": 0.05, "all methods": {"on_each_member's_sign": {"agree": 7, "disagree": 0}, "on_each_pair's_order": {"agree": 20, "disagree": 0, "too_close_to_tell": 1}}, "PBE0-D3(BJ) against ωB97M-V": {"on_each_member's_sign": {"agree": 7, "disagree": 0}, "on_each_pair's_order": {"agree": 21, "disagree": 0}, "mean_difference": 0.166, "mean_absolute_difference_as_percent_of_the_mean_size": 1.2, "mean_absolute_difference_in_changes_between_members_as_percent_of_their_mean_size": 8.0}, "r²SCAN-D4 against ωB97M-V": {"on_each_member's_sign": {"agree": 7, "disagree": 0}, "on_each_pair's_order": {"agree": 21, "disagree": 0}, "mean_difference": 0.216, "mean_absolute_difference_as_percent_of_the_mean_size": 1.6, "mean_absolute_difference_in_changes_between_members_as_percent_of_their_mean_size": 8.6}, "B2GP-PLYP-D3(BJ) against ωB97M-V": {"on_each_member's_sign": {"agree": 7, "disagree": 0}, "on_each_pair's_order": {"agree": 21, "disagree": 0}, "mean_difference": 0.101, "mean_absolute_difference_as_percent_of_the_mean_size": 0.7, "mean_absolute_difference_in_changes_between_members_as_percent_of_their_mean_size": 7.0}, "CCSD(T) against ωB97M-V": {"on_each_member's_sign": {"agree": 7, "disagree": 0}, "on_each_pair's_order": {"agree": 20, "disagree": 0, "too_close_to_tell": 1}, "mean_difference": 0.193, "mean_absolute_difference_as_percent_of_the_mean_size": 1.4, "mean_absolute_difference_in_changes_between_members_as_percent_of_their_mean_size": 4.5}}}, {"quantity": "the threshold at 0 K of dissociative attachment, with the electron on what remains, in eV", "methods_and_checks": ["A threshold is the least energy that an electron has to bring for the parts at rest, with no barrier or resonance calculated, and a negative one means that the step gives out energy. Single points in PySCF, in a triple-zeta basis with diffuse functions (quadruple zeta for CCSD(T)), on ωB97X-D3(BJ) structures, with a shared spin–orbit shift and, unless the value is vertical, zero-point energy. A member may never have been made. Each ion has the lowest form that any start reached. Other isomers weren't searched for, and may lie lower. Thresholds of attachment aren't checked against measurements."], "members": [{"member": "e⁻ + C2H3 → CH2C⁻ + H", "ωB97M-V": 2.82, "PBE0-D3(BJ)": 2.88, "r²SCAN-D4": 2.89, "B2GP-PLYP-D3(BJ)": 2.86, "CCSD(T)": 2.87}, {"member": "e⁻ + CH2=CF → C2HF⁻ + H", "ωB97M-V": 2.43, "PBE0-D3(BJ)": 2.5, "r²SCAN-D4": 2.47, "B2GP-PLYP-D3(BJ)": 2.38, "CCSD(T)": 2.39}, {"member": "e⁻ + CHF=CH → C2HF⁻ + H", "ωB97M-V": 2.32, "PBE0-D3(BJ)": 2.34, "r²SCAN-D4": 2.32, "B2GP-PLYP-D3(BJ)": 2.26, "CCSD(T)": 2.27}, {"member": "e⁻ + CHF=CH → CHFC⁻ + H", "ωB97M-V": 2.26, "PBE0-D3(BJ)": 2.36, "r²SCAN-D4": 2.36, "B2GP-PLYP-D3(BJ)": 2.29, "CCSD(T)": 2.3}, {"member": "e⁻ + CHF=CF → C2F2⁻ + H", "ωB97M-V": 2.12, "PBE0-D3(BJ)": 2.18, "r²SCAN-D4": 2.14, "B2GP-PLYP-D3(BJ)": 2.07, "CCSD(T)": 2.08}, {"member": "e⁻ + CF2=CH → CF2C⁻ + H", "ωB97M-V": 2.04, "PBE0-D3(BJ)": 2.14, "r²SCAN-D4": 2.14, "B2GP-PLYP-D3(BJ)": 2.06, "CCSD(T)": 2.06}], "agreement": {"margin": 0.05, "all methods": {"on_each_member's_sign": {"agree": 6, "disagree": 0}, "on_each_pair's_order": {"agree": 13, "disagree": 0, "too_close_to_tell": 2}}, "PBE0-D3(BJ) against ωB97M-V": {"on_each_member's_sign": {"agree": 6, "disagree": 0}, "on_each_pair's_order": {"agree": 13, "disagree": 0, "too_close_to_tell": 2}, "mean_difference": 0.0683, "mean_absolute_difference_as_percent_of_the_mean_size": 2.9, "mean_absolute_difference_in_changes_between_members_as_percent_of_their_mean_size": 10.8}, "r²SCAN-D4 against ωB97M-V": {"on_each_member's_sign": {"agree": 6, "disagree": 0}, "on_each_pair's_order": {"agree": 13, "disagree": 0, "too_close_to_tell": 2}, "mean_difference": 0.055, "mean_absolute_difference_as_percent_of_the_mean_size": 2.4, "mean_absolute_difference_in_changes_between_members_as_percent_of_their_mean_size": 15.7}, "B2GP-PLYP-D3(BJ) against ωB97M-V": {"on_each_member's_sign": {"agree": 6, "disagree": 0}, "on_each_pair's_order": {"agree": 13, "disagree": 0, "too_close_to_tell": 2}, "mean_difference": -0.0117, "mean_absolute_difference_as_percent_of_the_mean_size": 1.8, "mean_absolute_difference_in_changes_between_members_as_percent_of_their_mean_size": 16.6}, "CCSD(T) against ωB97M-V": {"on_each_member's_sign": {"agree": 6, "disagree": 0}, "on_each_pair's_order": {"agree": 13, "disagree": 0, "too_close_to_tell": 2}, "mean_difference": -0.00333, "mean_absolute_difference_as_percent_of_the_mean_size": 1.7, "mean_absolute_difference_in_changes_between_members_as_percent_of_their_mean_size": 16.4}}}]}